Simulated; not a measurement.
{"formula": "C30H24CuN6O10S2", "space_group": "P-1", "property": "magnetic ordering temperature, exchange couplings and magnons", "method": {"name": "r²SCAN+rVV10 fit to collinear orders' energies, with a classical Monte Carlo", "program": "The DFT code and UppASD 6.0.2", "known_error": "Our tests had too few crystals with such spins to give its error."}, "notes": ["These values belong to the calculated collinear order, which may well not be the real one, and another order would have others.", "The couplings are from the energies of collinear orders, with the relaxed crystal held. 12 runs were made, in cells of up to 146 atoms. The k-meshes have 8 to 12 points.", "The Curie–Weiss temperature is much rougher than an ordering temperature, and can have the wrong sign where couplings compete.", "With the same couplings, quantum spins S would have mean-field and Curie–Weiss temperatures (S + 1)/S times as large as these classical ones.", "The remaining notes are on the crystal's structure and ground state.", "Without a U, the gap in r²SCAN+rVV10 of a compound with moments on an open d shell can be several times too narrow.", "r²SCAN+rVV10 can choose the wrong magnetic order, or give one to a crystal that really has none."], "caution": "Some of these results are doubtful; see the notes after them.", "structure": {"cell": {"a": 6.922, "b": 9.531, "c": 12.252, "alpha": 99.93, "beta": 106.79, "gamma": 98.19}, "sites": [["N", "2i", 0.1374, 0.8346, 0.0145], ["N", "2i", 0.2554, -0.0002, 0.5899], ["N", "2i", 0.3316, 0.8829, 0.8917], ["H", "2i", 0.0433, 0.4972, 0.6049], ["H", "2i", 0.0611, 0.6903, 0.6341], ["H", "2i", 0.1366, 0.1935, 0.8613], ["H", "2i", 0.1619, 0.3809, 0.7498], ["H", "2i", 0.1337, 0.9749, 0.3589], ["H", "2i", 0.2336, 0.6122, 0.7327], ["H", "2i", 0.2279, 0.9348, 0.8475], ["H", "2i", 0.3165, 0.4435, 0.15], ["H", "2i", 0.3437, 0.5776, 0.419], ["H", "2i", 0.4457, 0.8573, 0.8597], ["H", "2i", 0.4662, 0.7538, 0.3133], ["H", "2i", 0.5178, 0.3704, 0.3632], ["Cu", "1a", 0, 0, 0], ["C", "2i", 0.0347, 0.2699, 0.8579], ["C", "2i", 0.0487, 0.3767, 0.7949], ["C", "2i", 0.0761, 0.5965, 0.6732], ["C", "2i", 0.0777, 0.521, 0.2072], ["C", "2i", 0.1087, 0.7371, 0.083], ["C", "2i", 0.2238, 0.5262, 0.1489], ["C", "2i", 0.2366, 0.1405, 0.2175], ["C", "2i", 0.2381, 0.6354, 0.0884], ["C", "2i", 0.2476, 0.0726, 0.4068], ["C", "2i", 0.2802, 0.8105, 0.9659], ["C", "2i", 0.318, 0.1706, 0.3482], ["C", "2i", 0.3279, 0.1031, 0.5279], ["C", "2i", 0.4657, 0.2958, 0.4111], ["C", "2i", 0.4741, 0.2275, 0.5924], ["C", "2i", 0.4576, 0.6754, 0.4675], ["O", "2i", 0.0658, 0.0489, 0.1703], ["O", "2i", 0.0686, 0.411, 0.2649], ["O", "2i", 0.1408, 0.8843, 0.5316], ["O", "2i", 0.3122, 0.0339, 0.6973], ["O", "2i", 0.3355, 0.2005, 0.1621], ["S", "2i", 0.4026, 0.6695, 0.0074]], "relaxed_in": "r²SCAN+rVV10", "starting_structure": "a measured one from the Crystallography Open Database"}, "values": {"curie_temperature_K": null}, "ground_state": {"method": "r²SCAN+rVV10", "program": "dft", "energy_above_hull_meV_per_atom": 315, "magnetic_order": "ferromagnetic", "kind_of_order_is_decided_in_this_method": false}, "notes_on_the_results": {"notes": ["The fit is too poor for any of the figures below to be given as a value. Such a misfit comes from couplings of more than two spins, from orbitals that are filled differently in different orders, or from longer couplings than could be fitted.", "They are fitted to E = −Σ J e·e over pairs of unit vectors, so a positive J favours parallel spins. There are 3 couplings, out to 12.2 Å, which take in those of longer bonds. Of the couplings, 2 are too small to tell from none, and taken as none. The fit misses the energies by 0.04 meV per spin, where those energies span 0.10 meV per spin. The spins are Cu 1.0 μB, by the orders' net moments.", "The chief couplings in meV, each with the first atom's number of such neighbours: Cu–Cu −0.03 (2 at 12.21 Å).", "All of one atom's couplings add up to: Cu −0.05 meV.", "Cooled in UppASD, the model ends in a spiral or canted state, 0.05 meV per spin below this order. In that state the Cu–Cu pairs at 12.21 Å that are parallel in this order have a mean cosine of −1.00. The gain is under twice what the fit misses its own energies by, so it doesn't show which state is really lower.", "In a classical Monte Carlo (UppASD) it is disordered even at a twenty-fifth of the 0.20 K of mean field, so no ordering temperature or magnons are given. Its couplings of over a twentieth of the strongest join the spins only into chains. The Curie–Weiss temperature is −0.20 K for these classical spins.", "The remaining notes are on the crystal's structure and ground state.", "Its volume ends 5% smaller than in the measured structure from which it began. The calculation leaves out thermal and zero-point expansion.", "The magnetic order is undecided, since the lowest states are too close to rank with confidence."]}, "run_times": {"this_property": ["r²SCAN+rVV10 single point, 12 runs (146 atoms, spin-polarised): from 30 s to 1.7 min (both of those: 8 k-points) on 16 vCPUs, summing to 11 min.", "UppASD, classical Heisenberg Monte Carlo temperature scan with the model's ground state (1 spin and 1 coupling per cell, supercells of some thousands of spins): 9 s on 16 vCPUs (Intel Xeon).", "Together these used 2.9 vCPU-hours."]}}